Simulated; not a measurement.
{"formula": "V3(PO4)4", "space_group": "C2/c", "property": "Bader charges", "method": {"name": "r²SCAN+U+rVV10 (U = 1 eV on V), with Bader's analysis of the density", "program": "our DFT code", "known_error": "In our tests on over 100 crystals, our DFT code's and VASP's mean charges of an element differed by 0.01 e in the median, and by about 0.3 e at most, in perchlorates, where our DFT code's match a calculation with all the electrons."}, "notes": ["Sites are numbered by element in the order of the structure's list, and are given only where an element's atoms differ by 0.05 e or more.", "A Bader charge is not an oxidation state: in a salt it's usually smaller, and in an alloy it also counts how the atoms share the space.", "Our own script averages the atoms' charges, and gives any maximum of the density on a bond between two like atoms of a non-metal or metalloid to those atoms.", "The remaining notes are on the crystal's structure and ground state.", "r²SCAN+U+rVV10 can choose the wrong magnetic order, or give one to a crystal that really has none.", "A U can give moments to a compound with one d electron that really has none, as it does the metal SrVO₃, and VO₂, whose ions really pair."], "caution": "The crystal's structure or ground state is in some doubt; see the notes after the results.", "structure": {"cell": {"a": 18.607, "b": 6.321, "c": 10.733, "beta": 92.39}, "sites": [["V", "4c", 0.25, 0.25, 0], ["V", "8f", 0.1492, -0.0035, 0.2404], ["P", "8f", 0.0813, 0.1623, 0.9861], ["P", "8f", 0.2008, 0.5042, 0.7493], ["O", "8f", 0.0144, 0.2794, 0.9873], ["O", "8f", 0.0947, 0.0157, 0.1053], ["O", "8f", 0.0928, -0.0133, 0.3741], ["O", "8f", 0.1549, 0.2933, 0.9936], ["O", "8f", 0.155, 0.3109, 0.7271], ["O", "8f", 0.1561, 0.3011, 0.2674], ["O", "8f", 0.2424, 0.0304, 0.138], ["O", "8f", 0.2425, 0.0364, 0.8558]], "relaxed_in": "r²SCAN+U+rVV10 (U = 1 eV on V)", "starting_structure": "a calculated one from the Materials Project"}, "values": {"mean_charges_e": {"V": 2.28, "P": 3.86, "O": -1.39}, "charges_of_unlike_sites_e": {"O1": -1.43, "O2": -1.25, "O3": -1.34, "O4": -1.31, "O5": -1.46, "O6": -1.46, "O7": -1.44, "O8": -1.44}, "mean_basin_volumes_Å3": {"V": 7.1, "P": 2.9, "O": 15.3}}, "ground_state": {"method": "r²SCAN+U+rVV10", "program": "our DFT code", "energy_above_hull_meV_per_atom": 123, "magnetic_order": "ferromagnetic", "kind_of_order_is_decided_in_this_method": false}, "notes_on_the_results": {"notes": ["The basins leave out 12% of the cell, where the density is under 0.001 electrons per bohr³.", "The remaining notes are on the crystal's structure and ground state.", "Another structure of this formula, one from the Materials Project in space group P2_1/c, lies 93 meV per atom below the crystal.", "The magnetic order is undecided, since the lowest states are too close to rank with confidence."]}, "run_times": {"this_property": ["Our DFT code, r²SCAN+U+rVV10 single point with Bader charges (46 atoms, 60 k-points, spin-polarised): 2.7 min on 16 vCPUs (Intel Xeon)."]}}